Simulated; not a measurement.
{"formula": "CsNiSbCl6", "space_group": "P312", "property": "effective masses", "method": {"name": "r²SCAN+U+rVV10 without spin–orbit coupling or phonons, as the bare bands' conductivity masses, averaged over each edge's carriers at 300 K", "program": "The DFT code and BoltzTraP2 26.3.1"}, "notes": ["A carrier's mass is the harmonic mean over directions.", "The distance to the next band is the least at one k-point, among the states within 0.1 eV of the edge.", "A density-of-states mass is that of one band with both spins which would hold as many carriers.", "The moments are held in their order, which a real crystal may have lost at 300 K. Another order, even of nearly the same energy, can halve or double a heavy mass.", "These masses can depend strongly on the U, and with the same U two codes differed by a quarter in one of our tests. Real carriers in such a crystal may hop as small polarons, which are left out.", "Coordinates of k are in the reciprocal axes of the conventional cell.", "The remaining notes are on the crystal's structure and ground state.", "In our tests on five chlorides and bromides, the gap in r²SCAN with a U was up to 1.5 eV too narrow.", "r²SCAN+U+rVV10 can choose the wrong magnetic order, or give one to a crystal that really has none."], "caution": "Some of these results are doubtful; see the notes after them.", "structure": {"cell": {"a": 6.567, "c": 7.758}, "sites": [["Cs", "1a", 0, 0, 0], ["Ni", "1d", "1/3", "2/3", 0.5], ["Sb", "1f", "2/3", "1/3", 0.5], ["Cl", "6l", 0.0275, 0.3781, 0.6851]], "relaxed_in": "r²SCAN+U+rVV10 (U = 2.4 eV on Ni)", "starting_structure": "a calculated one from the Alexandria database"}, "values": {"electron_mass_mₑ": 21, "electron_masses_by_direction_mₑ": {"in the ab plane": 20, "along c": 24}, "electron_density_of_states_mass_mₑ": 13, "effective_density_of_conduction_states_at_300_K_per_cm3": 1.1e+21, "conduction_bottom_at": "near k = (0.67, −0.33, 0.17)", "distance_to_the_next_conduction_band_of_its_spin_eV": 0.02, "distance_to_the_conduction_bottom_of_the_other_spin_eV": 1.01, "hole_mass_mₑ": 20, "hole_masses_by_direction_mₑ": {"in the ab plane": 20, "along c": 19}, "hole_density_of_states_mass_mₑ": 14, "effective_density_of_valence_states_at_300_K_per_cm3": 1.3e+21, "valence_top_at": "near k = (0.25, 0, 0.5)", "distance_to_the_next_valence_band_of_its_spin_eV": 0.95, "distance_to_the_valence_top_of_the_other_spin_eV": 0.06}, "ground_state": {"method": "r²SCAN+U+rVV10", "program": "dft", "energy_above_hull_meV_per_atom": 77, "magnetic_order": "ferromagnetic", "kind_of_order_is_decided_in_this_method": false}, "notes_on_the_results": {"notes": ["The remaining notes are on the crystal's structure and ground state.", "The magnetic order is undecided, since the lowest states are too close to rank with confidence."], "on_the_method": {"known_error": "We have no test on magnets or on bands as narrow as its electrons' and holes', whose masses depend strongly on the functional and the U, and whose real carriers often hop as small polarons."}}, "run_times": {"this_property": ["r²SCAN+U+rVV10 single point with band energies, 5 runs (9 atoms, 180 k-points, spin-polarised): from 8 s (bands at 2 k-points) to 92 s (bands at 320 k-points) on 16 vCPUs (Intel Xeon), summing to 3.4 min.", "BoltzTraP2, band interpolation and Boltzmann transport (9 atoms, 4 bands, 137 irreducible k-points): 6 s on 4 vCPUs (Intel Xeon).", "Together these used 55 vCPU-minutes."]}}